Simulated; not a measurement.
{"formula": "MoPd6Au", "space_group": "P4/mmm", "property": "orbital make-up of the electronic states", "method": {"name": "r²SCAN, with Löwdin's projections of the states", "program": "our DFT code", "known_error": "In our tests on 61 crystals, our DFT code and VASP agreed within 0.05 eV on a centre and 1 point on a share nine times in ten, but another choice of orbitals often changes a share by 10 to 60% of itself, and typically moves a centre by 0.1 eV, or by 0.3 for an early metal's d and 0.7 for a metal's p."}, "notes": ["Our DFT code projects the states on free atoms' orbitals, made orthogonal by Löwdin's method, and our own script averages over energy, so counts and shares are approximate.", "A shell's centre is the mean energy of the middle 80% of its filled states, over all its element's atoms, and its marks are the means around their 10% and 90% points. Its count includes its share of the bonds, so a formally empty shell has one too.", "Energies are from the Fermi level, and states are counted down to −12 eV, or −17 for Mo 4d. A shell may have gaps between its marks, so its centre is a mean and needn't be a level. Weight in a distant band can pull a mark far out, and the centre too.", "Densities of states are of both spins, and are converged to about 5%, except beside narrow peaks and in dips. Those at the Fermi level are averaged over about 0.1 eV, so beside a steep edge they take in its tail.", "The rest of the states lies in shells that aren't named, such as most elements' outer s, or in no orbital, as between the atoms. Most metals' empty p shells aren't projected on, so their neighbours' counts and shares take in part of that weight.", "These states are calculated without spin–orbit coupling, which would split Au 5d."], "caution": "The crystal's structure or ground state is in some doubt; see the notes after the results.", "structure": {"cell": {"a": 3.926, "c": 7.889}, "sites": [["Mo", "1a", 0, 0, 0], ["Pd", "1c", 0.5, 0.5, 0], ["Pd", "1d", 0.5, 0.5, 0.5], ["Pd", "4i", 0, 0.5, 0.2372], ["Au", "1b", 0, 0, 0.5]], "relaxed_in": "r²SCAN", "starting_structure": "a calculated one from the Alexandria database"}, "values": {"filled_shells": {"Mo 4d": {"electrons_per_atom": 4.9, "centre_eV": -3.21, "lower_mark_eV": -5.5, "upper_mark_eV": -0.5}, "Pd 4d": {"electrons_per_atom": 9.3, "centre_eV": -2.93, "lower_mark_eV": -5.2, "upper_mark_eV": -0.9}, "Au 5d": {"electrons_per_atom": 9.7, "centre_eV": -4.03, "lower_mark_eV": -5.5, "upper_mark_eV": -1.5}}, "states_at_the_fermi_level_per_eV_per_atom": 0.48, "mean_states_per_eV_per_atom_in_ranges_from_the_fermi_level": {"−1.5 to 0 eV": 1.21, "−0.3 to 0 eV": 0.77, "0 to 0.3 eV": 0.53, "0 to 1.5 eV": 0.72}, "shares_at_the_fermi_level_percent": {"Pd 4d": 51, "Mo 4d": 31, "Au 5d": 6, "the rest": 11}, "states_at_the_fermi_level_per_eV_per_atom_of_its_element": {"Mo 4d": 1.21, "Pd 4d": 0.33, "Au 5d": 0.24}}, "ground_state": {"method": "r²SCAN", "program": "our DFT code", "energy_above_hull_meV_per_atom": 0, "magnetic_order": "antiferromagnetic", "kind_of_order_is_decided_in_this_method": false}, "notes_on_the_results": {"notes": ["Within 1.5 eV of the Fermi level the density of states, per eV and atom and averaged over about 0.1 eV, is highest (1.72) at the lower end of that range. Within 1.5 eV of the Fermi level it is lowest (0.37) at the upper end of that range.", "The remaining notes are on the crystal's structure and ground state.", "The magnetic order is undecided, since the lowest states are too close to rank with confidence. DFT often gives a metal weak moments that the real one lacks, so this one's may not be real."]}, "run_times": {"this_property": ["Our DFT code, r²SCAN single point with density of states (16 atoms, 7×7×7 k-mesh, 13×13×13 k-mesh for the density of states, spin-polarised): 1.9 min on 16 vCPUs (AMD EPYC)."]}}